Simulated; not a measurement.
{"kind": "the pinning of a ferroelectric domain wall by a point defect", "material": "BaTiO₃", "phase": "the tetragonal perovskite (P4mm), whose non-polar parent is cubic", "condition": "a bulk crystal with a and b held at SrTiO₃'s measured lattice constant (doi:10.1007/s002690000103) and c relaxed, as in an epitaxial film", "wall": "180° wall on (100)", "defect": "a proton bound to O, with a charge of +1", "site": "at (0, 0.5, 0.5) of the non-polar parent's cell", "method": "Plane-wave PAW DFT at 0 K, with no applied field and no zero-point energy, in our DFT code, whose builds are named with the runs below. The main method is r²SCAN+rVV10, on whose forces the structures were relaxed. The periodic cell has 180 sites and two walls, and is 35 Å long. Its vectors are held at the clean cell's, midway through a step. The defect repeats every 7.8 Å along the wall, one to 65 Å², and every energy is for that area. A uniform background balances its charge, with no correction. Its images make a charged sheet, whose field can attract a wall that is more polarisable than a domain. One wall was put at 4 places, 3.9 Å apart. At each, the defect began on its own site, wherever the switching had carried that, and its diffusion wasn't searched. Deep in a domain the defect lies 11.7 Å or more from either wall. Each time DFT relaxed it, the learned potential PET-MAD then relaxed 11 shaken copies, and DFT tried the lowest other forms that it found, and those from the wall's other places, if any. A wall's stated distance leaves out any slide or lean of under a fifth of a step. At its lowest place, the host's moves and any empty site count from a clean cell whose wall lies only about there, which can shift them by 0.1 Å or more. A climbing elastic band joins each place to the next. It began on the clean wall's path, and on another too where PET-MAD found a lower one from other orders of the moving rows. The wall was held flat, so that all the rows of atoms in one plane reverse together, and PET-MAD proposed the band's steps. A wall that moves row by row meets lower barriers. The values in r²SCAN, PBEsol, LDA and HSE06 are single points on the main method's structures, which tend to agree better than separate relaxations would. In one test such points' barriers in the LDA and HSE06 changed by 15 mJ/m² with the cell's length, or about a fifth of a typical 180° wall's. Our DFT code's energies are on a shifted 3×3×1 k-mesh, where the relaxations and the images of the bands had 2×2×1, at a cutoff of 540 eV (510 in HSE06). Its search for lower electronic states was on for each of those points, which were closed shells, without spin.", "numerical_checks": "For 55 cases in AlN, GaN and ZnO, a cell of 1.5 or 2 times the area, with longer columns, changed 54 bindings by 0.012 eV on average (7% of their mean size, and 0.15 eV at most, though some under 0.04 eV rose by half or more), and one by 0.22 eV, or 46% (GaN's N vacancy with a charge of +3, which took another form in the wider cell). But the barrier through the defect, less the clean wall's, fell in 46 of the 47 that have one, on average by about 100% of its mean size, and in nine enough to change its sign. For three defects in PbTiO₃, at 2.25 times the area, those two changes were 27% and 87%. For six at HfO₂'s Pbca wall, at twice the area, they were 7% and 104%, and for a charged vacancy the second changed sign. At another of HfO₂'s (010) walls three bindings fell by 8 to 38%, most for a charged vacancy that had held the wall partway through a step. So barriers, and such bindings, hold only for the cell that is named. Other walls of fluorites, and the niobates, hadn't been compared so. In 16 cases VASP's bindings on the same structures differed by 4% on average. Three times as many shaken copies changed none of 15 defects in AlN, HfO₂ and PbTiO₃ by over 1 meV, but shakes can miss a lower form altogether. Only fluorites can have had such starts, and the method says if they did. ", "series": ["The 180° wall on (100), in BaTiO₃, a bulk crystal with a and b held at SrTiO₃'s measured lattice constant (doi:10.1007/s002690000103) and c relaxed, as in an epitaxial film, with a defect at (0, 0.5, 0.5) of the non-polar parent's cell, in a supercell of 180 sites, changing the defect"], "lab_check": "No measured barrier or binding energy was found, nor any directly measured wall energy, so those are unchecked. The check on walls' widths was missed. In the main method PbTiO₃'s 90° wall has a width 2ξ of 3.5 Å, against 10 to 15 Å imaged at room temperature (65 to 77% less), and its energy of 70 mJ/m² is 40% above an estimate from those images (both as quoted in arXiv:cond-mat/0109257). Its 180° wall on SrTiO₃'s lattice goes from −90% to +90% in 1.4 cells, against 2 to 3 (arXiv:2209.01912). BaTiO₃'s 90° wall couldn't be compared, since its unstrained tetragonal phase is unstable at 0 K. PbTiO₃'s c/a is 1.086 in the main method and 1.167 in plain r²SCAN, against 1.064 at room temperature (2 and 10% more; doi:10.1107/S2052520616005114). Fe paired with an oxygen vacancy pins walls more than Nb does, as the hardening of PZT suggests (PMC5458888).", "frame": "The wall lies in the xy plane, with the domain A above it and B below, and a step moves it upwards, so that B grows. From the non-polar parent, A's cations are shifted against its anions towards +x, and B's towards −x, and at a 90° wall both towards +z as well. A row is a line of atoms along x.", "meanings": "The binding energy is how far the lowest of the wall's places lies below the defect deep in the domain that it prefers. It's about zero or negative for a defect that repels the wall. The highest climb is the largest rise from any place to a later one as the wall passes, where steps beyond those calculated are taken to have the clean barrier.", "binding_energy_eV": {"r²SCAN+rVV10": 0.012, "r²SCAN": 0.012, "PBEsol": 0.015, "LDA": 0.016, "HSE06": 0.014}, "energy_deep_in_B_less_that_deep_in_A_eV": {"r²SCAN+rVV10": 0.0, "r²SCAN": 0.0, "PBEsol": 0.0, "LDA": 0.0, "HSE06": 0.0}, "clean_wall's_barrier_eV": {"r²SCAN+rVV10": 0.321, "r²SCAN": 0.337, "PBEsol": 0.335, "LDA": 0.378, "HSE06": 0.435}, "barrier_of_the_step_through_the_defect_upwards_and_downwards_eV": {"r²SCAN+rVV10": [0.329, 0.317], "r²SCAN": [0.345, 0.332], "PBEsol": [0.344, 0.329], "LDA": [0.386, 0.37], "HSE06": [0.439, 0.425]}, "highest_climb_to_pass_the_defect_upwards_and_downwards_eV": {"r²SCAN+rVV10": [0.336, 0.333], "r²SCAN": [0.352, 0.349], "PBEsol": [0.353, 0.35], "LDA": [0.397, 0.394], "HSE06": [0.45, 0.449]}, "agreement": "Every method puts the defect's binding energy to the wall within 0.02 of zero. Every method puts the barrier of the step through the defect, as the mean of its two directions, less the clean wall's within 0.02 of zero. Every method puts the highest climb to pass the defect, in the harder direction, less the clean wall's barrier within 0.02 of zero.", "as_the_wall_passes": {"states": ["defect deep in A", "wall 3.9 Å below the proton's anion", "top of band 1", "wall 0.0 Å above the proton's anion", "top of band 2", "wall 3.9 Å above the proton's anion", "top of band 3", "wall 7.8 Å above the proton's anion", "defect deep in B"], "energies_eV": {"r²SCAN+rVV10": [0.0, 0.0, 0.317, -0.012, 0.317, 0.001, 0.324, 0.0, 0.0], "r²SCAN": [0.0, 0.0, 0.332, -0.012, 0.332, 0.001, 0.339, 0.0, 0.0], "PBEsol": [0.0, 0.0, 0.329, -0.015, 0.33, 0.001, 0.338, 0.0, 0.0], "LDA": [0.0, 0.0, 0.369, -0.016, 0.37, 0.0, 0.381, 0.0, 0.0], "HSE06": [0.0, 0.0, 0.424, -0.014, 0.425, 0.0, 0.436, 0.0, 0.0]}}, "in_r²SCAN+rVV10": {"clean_wall_energy_mJ_per_m2": 18, "single_domain": {"lattice_Å": {"a": 3.905, "c": 4.159}, "tensile_stress_GPa": {"a": -4.9, "c": 0.0}, "change_of_polarisation_as_the_wall_passes_by_Berry_phases_µC_per_cm2": 86.8}, "deep_in_A": {"a proton bound to O": {"distances_to_the_nearest_counter_ions_Å": [0.96, 2.1], "Bader_charge": 0.54}, "furthest_move_of_a_host_atom": "Ba, by 0.17 Å"}, "deep_in_B": {"a proton bound to O": {"distances_to_the_nearest_counter_ions_Å": [0.96, 2.1], "Bader_charge": 0.54}, "furthest_move_of_a_host_atom": "Ba, by 0.17 Å"}, "at_the_lowest_of_the_wall's_places": {"a proton bound to O": {"distances_to_the_nearest_counter_ions_Å": [0.96, 2.08], "Bader_charge": 0.54}, "furthest_move_of_a_host_atom": "Ti, by 0.16 Å"}}, "from_the_last_filled_level_to_the_first_empty_one_on_the_k-mesh_deep_in_A_deep_in_B_and_at_the_lowest_place_eV": {"r²SCAN+rVV10": [2.52, 2.52, 2.52], "HSE06": [3.62, 3.62, 3.61], "with_the_walls_and_no_defect": {"r²SCAN+rVV10": 2.52, "HSE06": 3.63}}, "structure_in_r²SCAN+rVV10": {"about": "The atoms within 3.9 Å of the defect at the lowest of the wall's places, in Å from it.", "atoms": ["H 0.000 0.000 0.000", "O 0.002 -0.962 -0.029", "O -0.049 0.952 1.845", "O 0.054 0.957 -1.911", "Ti 0.146 -1.022 2.080", "Ti -0.141 -1.014 -2.136", "Ba -2.207 1.016 -0.045", "Ba 2.210 1.015 -0.018", "O 1.969 -0.980 1.960", "O 0.003 2.948 -0.031", "O -1.964 -0.976 -2.019", "O -2.185 -0.979 1.940", "O 2.191 -0.976 -1.999", "Ti 0.136 2.892 1.919", "O -0.043 -2.907 1.908", "O 0.048 -2.903 -1.965", "Ti -0.130 2.895 -1.978", "Ba -2.090 -2.924 -0.038", "Ba 2.095 -2.924 -0.022"]}, "run_times": ["r²SCAN+rVV10 relaxation of the unit cell in our DFT code, with starts or steps proposed by the learned potential PET-MAD, and its Berry phases, 2 runs (5 atoms): 30 to 33 s each on 8 vCPUs (AMD EPYC).", "r²SCAN+rVV10 relaxations and elastic bands of a clean wall in our DFT code, with starts or steps proposed by the learned potential PET-MAD (45 atoms): 736 s on 8 vCPUs (AMD EPYC).", "r²SCAN+rVV10 single points in our DFT code, with a search for lower electronic states (45 atoms): 212 s on 8 vCPUs (AMD EPYC).", "r²SCAN+rVV10 relaxations and elastic bands of the clean wall in the defect's cell, in our DFT code, with starts or steps proposed by the learned potential PET-MAD (180 atoms): 3,442 s on 16 vCPUs (AMD EPYC).", "r²SCAN+rVV10 relaxations of the defect with the wall at one place, in our DFT code, with starts or steps proposed by the learned potential PET-MAD, 6 runs (181 atoms): 418 to 1,171 s each on 16 vCPUs (AMD EPYC 9755, AMD EPYC 9R45).", "r²SCAN+rVV10 relaxations in our DFT code, where the defect's forms at the wall's places differed, from each other's: 5 s on 16 vCPUs (AMD EPYC).", "r²SCAN+rVV10 elastic bands of one step of the wall, in our DFT code, with starts or steps proposed by the learned potential PET-MAD, 3 runs (181 atoms): 1,061 to 2,902 s each on 16 vCPUs (Intel Xeon).", "r²SCAN+rVV10 single points in our DFT code, with a search for lower electronic states, 2 runs (180 to 181 atoms): 2,652 to 3,278 s each on 16 vCPUs (Intel Xeon, Intel Xeon 6975P-C).", "r²SCAN single points in our DFT code, with a search for lower electronic states, 2 runs (180 to 181 atoms): 2,576 to 3,647 s each on 16 vCPUs (AMD EPYC 9755, Intel Xeon).", "PBEsol single points in our DFT code, with a search for lower electronic states, 2 runs (180 to 181 atoms): 1,127 to 1,143 s each on 16 vCPUs (Intel Xeon, Intel Xeon 6975P-C).", "LDA single points in our DFT code, with a search for lower electronic states, 2 runs (180 to 181 atoms): 327 to 1,062 s each on 16 vCPUs (AMD EPYC, AMD EPYC 9755).", "HSE06 single points in our DFT code, with a search for lower electronic states, 2 runs (180 to 181 atoms): 205 to 346 s each on one H100."]}